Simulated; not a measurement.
{"formula": "CuSO4", "space_group": "Pnma", "property": "relaxed structure and ground state", "method": {"name": "PBE+D3", "program": "dft", "in_general": "The crystal is relaxed with density functional theory in a plane-wave PAW code, using PBE+D3, with spin. That is PBE, a GGA functional, with the D3(BJ) correction for dispersion forces. DFT starts from a learned potential's guess (PET-MAD or PET-OMat) where that lies near the starting structure, and from the starting structure too where the guess goes far. A few collinear magnetic orders are tried wherever a moment survives, and the relaxation keeps the starting symmetry unless such an order lowers it. All this is at 0 K, for perfectly ordered crystals, without zero-point energy, spin–orbit coupling or a Hubbard U."}, "caution": "Some of these results are doubtful; see the notes after them.", "structure": {"cell": {"a": 8.429, "b": 6.71, "c": 4.939}, "sites": [["Cu", "4a", 0, 0, 0], ["S", "4c", 0.1843, 0.25, 0.4451], ["O", "4c", 0.1337, 0.25, 0.7282], ["O", "4c", 0.3684, 0.25, 0.4275], ["O", "8d", 0.1341, 0.064, 0.3061]], "relaxed_in": "PBE+D3", "starting_structure": "a measured one from the Crystallography Open Database", "before_relaxation": {"space_group": "Pnma", "cell": {"a": 8.409, "b": 6.709, "c": 4.833}, "sites": [["Cu", "4a", 0, 0, 0], ["S", "4c", 0.1836, 0.25, 0.4498], ["O", "4c", 0.1293, 0.25, 0.7353], ["O", "4c", 0.3646, 0.25, 0.4385], ["O", "8d", 0.1328, 0.0674, 0.3083]]}}, "values": {"volume_Å3_per_atom": 11.64, "density_g_per_cm3": 3.79, "formation_energy_eV_per_atom": -1.047, "band_gap_eV": 0.46, "least_direct_gap_eV": 0.58, "magnetic_order": "antiferromagnetic", "net_spin_moment_μB_per_formula_unit": 0.0, "largest_atomic_spin_moment_μB": 0.58}, "measured": ["Measured at an unlisted temperature: a = 8.409 Å, b = 6.709 Å and c = 4.833 Å (Wildner and Giester, Mineralogy and Petrology, 1988; COD 9009830). The relaxed volume is 2.5% larger. In the measured cell, the relaxed fractional coordinates put every atom within 0.07 Å of its measured place."], "notes_on_the_results": {"notes": ["Relaxed CuSO₄: space group Pnma, 24 atoms in the primitive cell, 11.64 Å³ per atom, 3.79 g/cm³", "Neighbours: Cu has 6 O (2 at 1.94, 2 at 2.04 and 2 at 2.43 Å) [CuO₆ octahedron, uneven bonds, angles 77 to 103°]. S has 4 O (1 at 1.46, 2 at 1.49 and 1 at 1.55 Å). O1 has 1 S at 1.46 Å and 2 Cu at 2.43 Å. O2 has 1 S at 1.55 Å and 2 Cu at 2.04 Å. O3 has 1 S at 1.49 Å and 1 Cu at 1.94 Å (S–O–Cu 136°). The shortest Cu–Cu distance is 3.36 Å.", "Formation energy: −1.047 eV per atom, from fcc Cu (space group Fm-3m), orthorhombic S₈ (space group Fddd) and O₂ molecules.", "Magnetism: antiferromagnetic, with no net moment. Spins are opposed in all of the Cu–Cu pairs at 3.36 Å. The spins form alternating (010) layers, 3.4 Å apart. The moments within atomic spheres, whose radii are about 0.4 of each atom's shortest bond and so grow with it, are Cu ±0.58 μB.", "This is the lowest state found from 16 collinear starts. On the structure relaxed from parallel spins, rougher runs with fewer k-points give the states these energies in meV per Cu, by the share of Cu–Cu pairs that are opposed: all at 3.34 Å, half at 4.89 Å and all at 4.91 Å, −28; this order (all at 3.34 Å, none at 4.89 Å and none at 4.91 Å), −28; all at 3.34 Å, half at 4.89 Å and none at 4.91 Å, −25; all at 3.34 Å, all at 4.89 Å and none at 4.91 Å, −21; parallel, 0. With each relaxed and with the full k-points, this state lies 31 meV per Cu below parallel spins. The order that is lowest in the list has no final run to set against this one, so the pattern of the opposed spins is in doubt. The list leaves out further states, from −19.4 up. In the list, the state at 0 is a metal.", "Band gap (PBE+D3): 0.46 eV, indirect, from a point near k = (0, 0, 0.43) to the zone-boundary point k = (0, 0.5, 0). The least direct gap is 0.58 eV, at a point near k = (0.23, 0.25, 0.01). Here k is in the reciprocal axes of the conventional cell."], "on_the_method": {"caveats": ["The order that is lowest in the list has no final run to set against this one, so the pattern of the opposed spins is in doubt."]}}, "run_times": {"this_calculation": ["PBE+D3 single point, 7 runs (24 atoms): from 5 s (72 k-points, light settings) to 29 s (80 k-points, spin-polarised, light settings) on 4 vCPUs (AMD EPYC), summing to 2.5 min.", "PBE+D3 single point, 16 runs (spin-polarised): from 5 s (24 atoms, 72 k-points, light settings) to 75 s (48 atoms, 40 k-points, light settings) on 16 vCPUs, summing to 5.8 min.", "PBE+D3 relaxation, 2 runs (24 atoms, spin-polarised): 69 s (72 k-points, 9 steps) and 1.7 min (144 k-points, 8 steps) on 16 vCPUs.", "PBE+D3 single point with band energies, 3 runs (24 atoms, 144 k-points, spin-polarised): from 18 s (bands at 49 k-points) to 43 s (bands at 30 k-points) on 16 vCPUs, summing to 91 s.", "s-dftd3, D3 dispersion energies at several volumes (24 atoms): 1 s on 4 vCPUs (AMD EPYC).", "Together these used 2.9 vCPU-hours."]}}